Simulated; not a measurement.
{"formula": "Ca2MgMnSe4", "space_group": "P2/m", "property": "magnetocrystalline anisotropy and orbital moments", "method": {"name": "r²SCAN with spin–orbit coupling, in the projected form, by second variation", "program": "dft", "known_error": "On insulators with first-row d³ or high-spin d⁵ ions in our tests, it missed the measured anisotropy by up to 0.35 meV per magnetic atom. On eight of those in the DFT code, second variation missed by up to 0.13 meV, which was half of that crystal's measured value, and gave the wrong sign for one with a tiny anisotropy. r²SCAN has no unique form for spins that can tilt. On 60 random magnets with small cells, in the DFT code but with older PAW data and coarser k-meshes, the spin–orbit part in its multicollinear form, which we trust less, differed from the projected form's by a median of 21%, and had the other sign for 6. In the projected form, second variation came within 10% of self-consistent runs for 56 of the 58 of those that had both."}, "notes": ["These values belong to the calculated collinear order, which may well not be the real one, and another order would have others.", "In the calculated order, spins are parallel out to 6.97 Å, and opposed in all of the Mn–Mn pairs at 6.99 Å and in half at 8.06 Å. The real crystal's pattern can be another.", "The anisotropy is for 0 K, and includes the dipolar energy. We haven't tested the orbital moments against measurements.", "An element's sites are numbered as they come in the structure.", "The remaining notes are on the crystal's structure and ground state.", "r²SCAN can choose the wrong magnetic order, or give one to a crystal that really has none."], "caution": "Some of these results are doubtful; see the notes after them.", "values": {"anisotropy_constant_MJ_per_m3": 0.022, "anisotropy_energy_meV_per_magnetic_atom": 0.025, "easy_axis": "b", "hard_axis": "[0.31 0 1]", "direction_is_clear_of_the_known_error": false, "orbital_moments_μB": {"spins along b": {"Mn": 0.011}, "spins along [1 0 0.03]": {"Mn": 0.012}}}, "structure": {"cell": {"a": 6.968, "b": 4.032, "c": 6.986, "beta": 109.55}, "sites": [["Ca", "1a", 0, 0, 0], ["Ca", "1f", 0, 0.5, 0.5], ["Mg", "1e", 0.5, 0.5, 0], ["Mn", "1g", 0.5, 0, 0.5], ["Se", "2m", 0.2706, 0, 0.7565], ["Se", "2n", 0.2716, 0.5, 0.2579]], "relaxed_in": "r²SCAN", "starting_structure": "a calculated one from the Alexandria database"}, "ground_state": {"method": "r²SCAN", "program": "dft", "energy_above_hull_meV_per_atom": 43, "magnetic_order": "antiferromagnetic"}, "notes_on_the_results": {"notes": ["Spin–orbit coupling is added to the collinear state by second variation. In r²SCAN the spin moments within atomic spheres are Mn ±4.50, Se2 ±0.04 μB. Without spin–orbit coupling, and on a rough k-mesh, the gap is about 2.1 eV.", "The easiest direction comes out as b. Spins along [1 0 0.03] cost 0.0251 meV per magnetic atom more, and along [0.31 0 1], the hardest, 0.0848. The barrier between the first two is K = 0.0217 MJ/m³, to within about 0.0001 from the k-points and their smearing. K is less than semilocal functionals usually miss by in an insulator, so which direction is easier isn't settled.", "In meV per magnetic atom, the energy along [1 0 0.03] less that along b is made of −0.021 from spin–orbit coupling in second variation and +0.047 from the dipolar fields between the atoms (without a sample's shape). Half the change in each element's spin–orbit energy is Ca +0.000, Mg +0.000, Mn −0.008, Se −0.013. That splits what two elements cause together equally between them, and would add up to the first part if second order were exact.", "Orbital moments are means over a site's atoms, projected on orthogonalised (Löwdin) atomic orbitals, in second variation, and positive where parallel to the atom's spin.", "The dipolar part is summed over the spin density of the run without spin–orbit coupling. It leaves out each atom's field on itself, taking an atom to be all the points that lie nearest to it. With touching spheres as the atoms, it would be +0.046 meV per magnetic atom, in place of +0.047.", "In its projected form, r²SCAN sees the spin density only along the direction that is being tested, so a tilt of the spins away from that direction has no exchange field.", "The finest k-mesh has 240 points, with a smearing of 0.05 eV. The directions are compared by their free energies at that smearing. The PAW data and the cutoff, of 528 eV, are the defaults of the DFT code.", "The remaining notes are on the crystal's structure and ground state.", "Without a U, the gap in r²SCAN of a compound with moments on an open d shell can be several times too narrow."]}, "run_times": {"this_property": ["r²SCAN single point (16 atoms, 30 k-points, spin-polarised): 82 s on 4 vCPUs (Intel Xeon).", "NumPy and SciPy, dipolar sum over the spin density: 33 s on 4 vCPUs (Intel Xeon).", "r²SCAN single point with force-theorem magnetic anisotropy, continued from the converged state, 2 runs (16 atoms, 30 k-points, spin-polarised): 3.4 min and 11 min (240-point k-mesh for the non-self-consistent bands) on 4 vCPUs (Intel Xeon).", "Together these used 65 vCPU-minutes."]}}